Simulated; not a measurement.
{"series": "A molecule breaks one of a surface atom's bonds (the etchant: HF; the proton's relay: NH₃; the surface: bare α-quartz SiO₂(0001), closed by siloxane bridges; the site: 1; the atom's end groups at first: none; the kind of bond: one to the solid; the earlier steps' gas: HF)", "what_changes": "the number of earlier steps on that atom", "about": "These values are gathered from the members' own records, and the series may have further members that aren't given here. A pair of members is compared in the methods that have both. The methods disagree on it if two put it in opposite orders, each by more than any stated margin, and it's otherwise too close to tell if one is within that margin. Signs are counted likewise. A percentage is null where the mean size is within the margin. Agreement between methods doesn't show that they're right.", "quantities": [{"quantity": "the adsorption energy, in eV", "methods_and_checks": ["Plane-wave PAW DFT on slabs in VASP 6.6.1, with no zero-point terms. A learned potential proposed the structures, r²SCAN+rVV10 converged them, and any other method is a single point on those. Where 17 saddles from the same search were set against experiments, mostly for small molecules on silicon and metals, r²SCAN+rVV10's energy from the gas was off by 0.38 eV on average (70% of their mean size), and too low in 16. Against seven measured activation energies of eliminations from silanes, halodisilanes and germanes in the gas, r²SCAN+rVV10 with zero-point terms was off by 0.18 eV on average (8%), and missed our mark on the changes between like reactions (0.28 eV off, or about 100% of their mean size). On those molecules ωB97M-V (7%) and CCSD(T) (5%) met our marks. The highest step of one atom's removal didn't predict the measured activation energies of eight whole etches of Si and SiO₂, and missed our mark. Three of those, all by halogens or their atoms, had a stage for which no path to a stable product was found, and the other five were off by 0.8 eV on average (about 80%). These checks, and any counts of repeated searches, are from calculations in our DFT code, another code. The quickest 26 of 28 steps that were searched afresh in both codes had the same sort of outcome, though in one a search found only a part of the path. Their r²SCAN+rVV10 barriers and other energies differed by a mean 0.018 eV (under 2%), and by at most 0.05 eV but for two reaction energies (0.13 and 0.28 eV), whose searches probably found different products. The other 2 weren't compared. RPBE has no dispersion term, so can put a state that dispersion binds, as it does a large adsorbed molecule, far too high. The methods' agreement is therefore also counted without it. A value “on a cluster” is a hybrid's on the slab, corrected to the named method on a cluster that is cut from it, and so isn't independent of that hybrid's."], "members": [{"member": "0, (*O)₄Si, bond to *O (a back bond)", "note": "Its own record lists a doubt.", "r²SCAN+rVV10": -0.99, "CCSD(T) on a cluster": -0.83, "HSE06-D3(BJ)": -0.92, "rev-vdW-DF2": -0.92, "RPBE": -0.42, "ωB97M-V on a cluster": -0.89}, {"member": "1, (*O)₃SiF, bond to *O (a back bond)", "note": "Its own record lists a doubt.", "r²SCAN+rVV10": -1.06, "CCSD(T) on a cluster": -0.84, "HSE06-D3(BJ)": -0.96, "rev-vdW-DF2": -0.98, "RPBE": -0.45, "ωB97M-V on a cluster": -0.9}, {"member": "2, (*O)₂SiF₂, bond to *O (a back bond)", "note": "Its own record lists a doubt. Its path starts with one bond already parted, for which no saddle was located.", "r²SCAN+rVV10": -1.19, "CCSD(T) on a cluster": -0.92, "HSE06-D3(BJ)": -1.03, "rev-vdW-DF2": -1.07, "RPBE": -0.45, "ωB97M-V on a cluster": -1.0}, {"member": "3, (*O)SiF₃, bond to *O (a back bond)", "note": "Its own record lists a doubt. Its path starts with one bond already parted, for which no saddle was located. In its adsorbed complex a proton is shared or has passed to a base.", "r²SCAN+rVV10": -1.65, "CCSD(T) on a cluster": -1.29, "HSE06-D3(BJ)": -1.45, "rev-vdW-DF2": -1.56, "RPBE": -0.78, "ωB97M-V on a cluster": -1.42}], "agreement": {"margin": 0.03, "all methods but CCSD(T) on a cluster and RPBE and ωB97M-V on a cluster": {"on_each_member's_sign": {"agree": 4, "disagree": 0}, "on_each_pair's_order": {"agree": 6, "disagree": 0}}, "all methods": {"on_each_member's_sign": {"agree": 4, "disagree": 0}, "on_each_pair's_order": {"agree": 3, "disagree": 0, "too_close_to_tell": 3}}, "HSE06-D3(BJ) against r²SCAN+rVV10": {"on_each_member's_sign": {"agree": 4, "disagree": 0}, "on_each_pair's_order": {"agree": 6, "disagree": 0}, "mean_difference": 0.132, "mean_absolute_difference_as_percent_of_the_mean_size": 10.8, "mean_absolute_difference_in_changes_between_members_as_percent_of_their_mean_size": 21.3}, "rev-vdW-DF2 against r²SCAN+rVV10": {"on_each_member's_sign": {"agree": 4, "disagree": 0}, "on_each_pair's_order": {"agree": 6, "disagree": 0}, "mean_difference": 0.09, "mean_absolute_difference_as_percent_of_the_mean_size": 7.4, "mean_absolute_difference_in_changes_between_members_as_percent_of_their_mean_size": 7.6}, "CCSD(T) on a cluster against r²SCAN+rVV10": {"on_each_member's_sign": {"agree": 4, "disagree": 0}, "on_each_pair's_order": {"agree": 5, "disagree": 0, "too_close_to_tell": 1}, "mean_difference": 0.252, "mean_absolute_difference_as_percent_of_the_mean_size": 20.7, "mean_absolute_difference_in_changes_between_members_as_percent_of_their_mean_size": 30.8}, "RPBE against r²SCAN+rVV10": {"on_each_member's_sign": {"agree": 4, "disagree": 0}, "on_each_pair's_order": {"agree": 3, "disagree": 0, "too_close_to_tell": 3}, "mean_difference": 0.698, "mean_absolute_difference_as_percent_of_the_mean_size": 57.1, "mean_absolute_difference_in_changes_between_members_as_percent_of_their_mean_size": 48.8}, "ωB97M-V on a cluster against r²SCAN+rVV10": {"on_each_member's_sign": {"agree": 4, "disagree": 0}, "on_each_pair's_order": {"agree": 5, "disagree": 0, "too_close_to_tell": 1}, "mean_difference": 0.17, "mean_absolute_difference_as_percent_of_the_mean_size": 13.9, "mean_absolute_difference_in_changes_between_members_as_percent_of_their_mean_size": 19.9}}}, {"quantity": "the reaction energy, in eV", "methods_and_checks": ["Plane-wave PAW DFT on slabs in VASP 6.6.1, with no zero-point terms. A learned potential proposed the structures, r²SCAN+rVV10 converged them, and any other method is a single point on those. Where 17 saddles from the same search were set against experiments, mostly for small molecules on silicon and metals, r²SCAN+rVV10's energy from the gas was off by 0.38 eV on average (70% of their mean size), and too low in 16. Against seven measured activation energies of eliminations from silanes, halodisilanes and germanes in the gas, r²SCAN+rVV10 with zero-point terms was off by 0.18 eV on average (8%), and missed our mark on the changes between like reactions (0.28 eV off, or about 100% of their mean size). On those molecules ωB97M-V (7%) and CCSD(T) (5%) met our marks. The highest step of one atom's removal didn't predict the measured activation energies of eight whole etches of Si and SiO₂, and missed our mark. Three of those, all by halogens or their atoms, had a stage for which no path to a stable product was found, and the other five were off by 0.8 eV on average (about 80%). These checks, and any counts of repeated searches, are from calculations in our DFT code, another code. The quickest 26 of 28 steps that were searched afresh in both codes had the same sort of outcome, though in one a search found only a part of the path. Their r²SCAN+rVV10 barriers and other energies differed by a mean 0.018 eV (under 2%), and by at most 0.05 eV but for two reaction energies (0.13 and 0.28 eV), whose searches probably found different products. The other 2 weren't compared. RPBE has no dispersion term, so can put a state that dispersion binds, as it does a large adsorbed molecule, far too high. The methods' agreement is therefore also counted without it. A value “on a cluster” is a hybrid's on the slab, corrected to the named method on a cluster that is cut from it, and so isn't independent of that hybrid's."], "members": [{"member": "0, (*O)₄Si, bond to *O (a back bond)", "note": "Its own record lists a doubt. It's to the lowest product found, which is at another bond or site than the path.", "r²SCAN+rVV10": -1.14, "HSE06-D3(BJ)": -1.0, "rev-vdW-DF2": -1.07, "RPBE": -0.88}, {"member": "1, (*O)₃SiF, bond to *O (a back bond)", "note": "Its own record lists a doubt. It's to the lowest product found, which is at another bond or site than the path. The path's own is -0.32 eV in r²SCAN+rVV10.", "r²SCAN+rVV10": -0.41, "HSE06-D3(BJ)": -0.3, "rev-vdW-DF2": -0.34, "RPBE": -0.07}, {"member": "2, (*O)₂SiF₂, bond to *O (a back bond)", "note": "Its own record lists a doubt. It's to the lowest product found, which is at another bond or site than the path. The path's own is -0.41 eV in r²SCAN+rVV10.", "r²SCAN+rVV10": -0.61, "HSE06-D3(BJ)": -0.5, "rev-vdW-DF2": -0.55, "RPBE": -0.39}, {"member": "3, (*O)SiF₃, bond to *O (a back bond)", "note": "Its own record lists a doubt. In its adsorbed complex a proton is shared or has passed to a base. It's to the lowest product found. The path's own is -0.15 eV in r²SCAN+rVV10.", "r²SCAN+rVV10": -0.29, "HSE06-D3(BJ)": -0.22, "rev-vdW-DF2": -0.33, "RPBE": -0.61}], "agreement": {"margin": 0.03, "all methods but RPBE": {"on_each_member's_sign": {"agree": 4, "disagree": 0}, "on_each_pair's_order": {"agree": 5, "disagree": 0, "too_close_to_tell": 1}}, "all methods": {"on_each_member's_sign": {"agree": 4, "disagree": 0}, "on_each_pair's_order": {"agree": 4, "disagree": 2}}, "HSE06-D3(BJ) against r²SCAN+rVV10": {"on_each_member's_sign": {"agree": 4, "disagree": 0}, "on_each_pair's_order": {"agree": 6, "disagree": 0}, "mean_difference": 0.107, "mean_absolute_difference_as_percent_of_the_mean_size": 17.6, "mean_absolute_difference_in_changes_between_members_as_percent_of_their_mean_size": 7.6}, "rev-vdW-DF2 against r²SCAN+rVV10": {"on_each_member's_sign": {"agree": 4, "disagree": 0}, "on_each_pair's_order": {"agree": 5, "disagree": 0, "too_close_to_tell": 1}, "mean_difference": 0.04, "mean_absolute_difference_as_percent_of_the_mean_size": 9.8, "mean_absolute_difference_in_changes_between_members_as_percent_of_their_mean_size": 12.4}, "RPBE against r²SCAN+rVV10": {"on_each_member's_sign": {"agree": 4, "disagree": 0}, "on_each_pair's_order": {"agree": 4, "disagree": 2}, "mean_difference": 0.125, "mean_absolute_difference_as_percent_of_the_mean_size": 46.5, "mean_absolute_difference_in_changes_between_members_as_percent_of_their_mean_size": 73.5}}}]}